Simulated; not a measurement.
{"formula": "FeI2", "space_group": "P-3m1", "property": "a calculation that gave no result", "of": "relaxed structure and ground state", "method": {"name": "r²SCAN-L", "program": "VASP 6.6.1", "in_general": "The crystal is relaxed with density functional theory in VASP, a plane-wave PAW code, using r²SCAN-L, a meta-GGA functional that takes the density's Laplacian in place of the orbitals' kinetic energy, with spin. DFT starts from a learned potential's guess (PET-MAD or PET-OMat) where that lies near the starting structure, and from the starting structure too where the guess goes far. A few collinear magnetic orders are tried wherever a moment survives, and the relaxation keeps the starting symmetry unless such an order lowers it. All this is at 0 K, for perfectly ordered crystals, without zero-point energy, spin–orbit coupling, a Hubbard U or long-range dispersion forces. VASP gives the energies, forces and stresses, and our own optimiser moves the atoms and the cell, with the stress corrected for the finite cutoff. With moments it converges badly in VASP at these settings. In our tests on 16 small magnets a tenth of its runs failed, and only four crystals had a result after four or more hours on 16 CPUs. Four elements that it doesn't take here converged in it to energies that seem too low by over 0.1 eV per atom, and a compound could do the same."}, "notes": ["Its times may leave out other runs that it had begun."], "structure": {"relaxed_in": null, "starting_structure": "a calculated one from the Materials Project", "before_relaxation": {"space_group": "P-3m1", "cell": {"a": 4.038, "c": 7.041}, "sites": [["Fe", "1a", 0, 0, 0], ["I", "2d", "1/3", "2/3", 0.2272]]}}, "notes_on_the_results": {"notes": ["The electrons did not reach self-consistency."]}, "run_times": {"this_calculation": ["VASP, r²SCAN-L single point, 10 runs (light settings): from 39 s (3 atoms, 196 k-points) to 41 min (6 atoms, 96 k-points, spin-polarised) on 4 vCPUs, summing to 1.7 h.", "VASP, r²SCAN-L single point, 4 runs (6 atoms, spin-polarised): from 8.8 min to 30 min (both of those: 72 k-points, light settings) on 16 vCPUs (AMD EPYC), summing to 73 min.", "The learned potential PET-OMat, finite-difference Hessian to precondition DFT's relaxation, 4 runs: from 8 s (6 atoms) to 10 s (3 atoms) on 4 vCPUs (AMD EPYC), summing to 37 s.", "VASP, r²SCAN-L relaxation (3 atoms, 243 k-points, spin-polarised, 8 steps): 81 min on 16 vCPUs (AMD EPYC).", "VASP, r²SCAN-L single point, with its SCF unconverged, 6 runs (spin-polarised): from 69 min to 3.5 h (both of those: 12 atoms, 48 k-points, light settings) on 16 vCPUs (AMD EPYC), summing to 11 h.", "VASP, check of an input that wasn't run, unfinished, 7 runs: 2 to 3 s each on 16 vCPUs (AMD EPYC), summing to 15 s.", "VASP, r²SCAN-L relaxation, with its SCF unconverged, 6 runs (spin-polarised): from 39 min (6 atoms, 48 k-points) to 1.7 h (6 atoms, 54 k-points) on 16 vCPUs, summing to 6.0 h.", "VASP, r²SCAN-L single point with band energies, with its SCF unconverged, 2 runs (6 atoms, 224 k-points, spin-polarised): 65 to 75 min each on 16 vCPUs (AMD EPYC).", "Together these used 358 vCPU-hours."]}}